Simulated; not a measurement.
{"subject": "GaAs with S on 3.12% of the As sites (6.9×10²⁰ cm⁻³)", "series": ["Dopants on 3.12% of the As sites of GaAs (6.9×10²⁰ cm⁻³)", "S on As in GaAs"], "host": {"name": "GaAs", "space_group": "F-43m", "conventional_vectors_ang": {"a": [5.668, 0.0, 0.0], "b": [0.0, 5.668, 0.0], "c": [0.0, 0.0, 5.668]}, "about": "Its lattice was relaxed beforehand in our DFT code, with r²SCAN.", "conduction_edge_at": "Γ", "valence_edge_at": "Γ"}, "cell": {"about": "One neutral dopant in a periodic cell with the undoped lattice, so the dopants form an ordered array, all of them substitutional, with no pairs, clusters or compensating defects. It doesn't show whether so much can be dissolved, or how much of it would be active in a real sample. In particular, one neutral dopant can't form a negative DX centre by taking another's electron.", "formula": "Ga32As31S", "nearest_dopants_apart_ang": 11.3, "vectors_ang": [[11.336, 0.0, 0.0], [0.0, 11.336, 0.0], [0.0, 0.0, 11.336]]}, "structure": {"method": "r²SCAN in VASP 6.6.1 (our patched build), on a k-mesh of 3×3×3, through Γ, with our own optimiser. PBEsol first relaxed 6 starts with no symmetry in a cell of 64 atoms: the dopant on its site, with its neighbours moved out or in, with a bond broken in either of two ways, and shaken. r²SCAN then relaxed the lowest few there, each with the symmetry that it nearly had, and the best once more with no symmetry and a bond stretched. A form with less symmetry is taken only if it's lower by about 0.03 eV. In r²SCAN, a dopant whose valence differs from the replaced atom's began with a moment, and unless one is given lost it, or was lower without it. A hybrid's own relaxation, which wasn't run, might trap a carrier that this leaves free.", "site": "As site, beside 4 Ga", "point_group": "-43m", "keeps_the_site's_symmetry": true, "dopant's_move_ang": 0.0, "bonds_ang": ["Ga 2.482", "Ga 2.482", "Ga 2.482", "Ga 2.482"], "the_replaced_atom's_bonds_ang": ["Ga 2.454", "Ga 2.454", "Ga 2.454", "Ga 2.454"], "atoms_near_the_dopant_ang": ["S 0.000 0.000 0.000", "Ga 1.433 -1.433 1.433", "Ga 1.433 1.433 -1.433", "Ga -1.433 -1.433 -1.433", "Ga -1.433 1.433 1.433", "As 0.014 2.828 2.828", "As -0.014 2.828 -2.828", "As -0.014 -2.828 2.828", "As 0.014 -2.828 -2.828", "As 2.828 0.014 2.828", "As 2.828 -0.014 -2.828", "As 2.828 2.828 0.014", "As 2.828 -2.828 -0.014", "As -2.828 -0.014 2.828", "As -2.828 0.014 -2.828", "As -2.828 2.828 -0.014", "As -2.828 -2.828 0.014"]}, "lattice_strain": {"method": "r²SCAN in VASP 6.6.1 (our patched build): the doped cell's stress, less the undoped cell's and corrected for the plane waves' cutoff and the forces left on its atoms, over the host's stiffness. This is the strain that would free the cell, to first order, averaged over the dopant's orientations. It includes the free carriers' own effect. The bands below are at the undoped lattice, and the gap's further change is the undoped host's under this strain, in r²SCAN.", "known_error": "Against measured lattices, for 17 dopants in Si, Ge, diamond, GaAs, GaSb and two oxides, the median error in the strain over the dopants' density was 0.25 Å³, or 9%, with every sign right, which passed our check. In those oxides, Nb's in SrTiO₃ was 1% too large, and Sn's in In₂O₃ 37% too small. It has no layered host. ", "mean_linear_strain_percent": 0.108, "linear_strain_over_the_dopants'_density_ang3": 1.57, "gap's_further_change_eV": -0.026}, "bands": {"method": "Each method is a self-consistent run in VASP 6.6.1 (our patched build) on the structure above, with a Gaussian smearing of 0.08 eV and no spin–orbit coupling. Our own script unfolds its orbitals by projecting them on the host's Bloch states. A doped cell's band edge is where most of the weight of the host's edge state has gone, so the dopant's own states may lie in the gap beyond it. Where the dopant splits degenerate states, an edge or valley is the mean of those that fold onto one k-point of the cell. Changes are from the same cell with no dopant, and an edge's own shift is against the mean potential at the cores of the host's atoms beyond the dopant's neighbours. A share on an atom is that of the weight within all the atoms' spheres. Carriers count as free where over half of their orbital (or 35%, if that gives a whole number of them) lies on the host's few states nearest the edge, or nearly all on its nearest dozen, and the edge itself holds some. Two filled orbitals that share one such state evenly count as one. The plane waves reach 430 eV, with the PAW files As_GW, Ga_d_GW and S_GW. The undoped host's Fermi surface for that many carriers comes from fine k-meshes of its primitive cell, in the same method, at 0 K, and gives the rigid bands' values. The unfolded band's shift and slope at 4 pairs of k-points then give the values with the dopant, and those with the same carriers in a uniform background in its place. Those points lie away from the array's Bragg planes, on HSE06's surface for the nearest of 0.5, 1, 2 or 3 carriers in the cell. An ordered array also slows an orbital just by mixing in the host's states that it folds nearby, as a random alloy wouldn't. So the slope is divided by that which the same mixture of up to 14 of the nearest would have in the rigid bands. The Fermi level and the edges keep the array's repulsion between those states, except among nearly level ones, whose mean is taken. The optical mass is ne²/ε₀ωp², with ωp unscreened, so a measured plasma edge lies lower by about √ε∞. It has no enhancement by phonons. None of these functionals has the carriers' dynamical screening, which narrows a real doped crystal's gap, and only the hybrid has part of their exchange. The absorption edge is the lowest vertical transition that the carriers don't block, whether or not it's allowed, with no excitons or band tails. The band that holds no carriers is taken to shift as its edge does. The array folds host states near the conduction edge onto each other, and the dopant's self-consistent potential mixes them. The scattering potential is the root-mean-square matrix element between those that first become nearly level, about 0.42 eV from the edge and 0.96 Å⁻¹ apart, times the cell's volume. Where a second band is nearly level at the same wavevector, the mean includes the element with it too, which may be zero by symmetry. In the Born approximation the rate of scattering between them goes as its square. It isn't a mobility, and says nothing of scattering between other states. It's left out where the dopant mixes them strongly with further levels.", "known_error": "The masses missed our check against measured plasma energies: for 10 pairs of host and dopant, HSE06's median error was 32%, and the meta-GGAs' 19 to 34%. In HSE06, Mo in In₂O₃ got no mass, and counts as a miss. P in Ge was within 1%, Sn in In₂O₃ about 10% too light, C in GaAs 45% too heavy, and Nb in SrTiO₃ 65% too light. Two labs' masses for Al in ZnO themselves differ by a factor of 1.8. The rise of the absorption edge, or of the Fermi level over the valence edge, missed our check: for 10 donors in oxides and GaN, HSE06's was always above the measured one, by a median of 0.24 eV, or 82%, and the meta-GGAs' by 0.23 to 0.29 eV. It had the right order in 39 of the 41 pairs of one lab's samples that differ by over 0.05 eV. The gap's narrowing by carriers missed our check: for Si in β-Ga₂O₃ and Zn in GaAs, HSE06 gave only about 12% of that inferred from measurements, and the meta-GGAs about 5%. In our tests on F in ZnO and Al in Si, a cutoff of 620 eV with finer grids moved the meta-GGAs' change of gap, Fermi level and mass by at most 1%. For Al in 54 atoms of Si, a finer k-mesh moved HSE06's by 3%, 1% and under 1%. The array's shape matters. For 147 dopants in two shapes of cell, scaled to one concentration, r²SCAN's change of gap differed by a median of 0.012 eV (28% of it), and for one in ten by over 0.04 eV, or more than its own size. Between two shapes of cell, for 120 donors and acceptors in r²SCAN, the dopant's effect on the Fermi level differed by a median of 0.006 eV (2% of its depth), and for one in ten by over 0.04 eV (9%). Its effect on the mass differed by under 4% of the mass for nine in ten. ", "HSE06, a screened hybrid": {"k_mesh": "2×2×2, shifted off Γ", "spin": "It was run without spin.", "outcome": "Each dopant gives 1 free electron to the host's conduction band, or 6.9×10²⁰ cm⁻³.", "undoped_gap_eV": 1.304, "gap_change_eV": -0.107, "conduction_edge": {"shift_eV": -0.19, "weight_kept_percent": 83, "on_the_dopant_percent": 3.7, "split_between": [{"shift_eV": -0.19, "weight_percent": 83}, {"shift_eV": 0.227, "weight_percent": 15}]}, "valence_edge": {"shift_eV": -0.082, "weight_kept_percent": 98, "on_the_dopant_percent": 1.2}, "next_valleys": [{"band": "conduction", "at": "L", "from_the_edge_when_undoped_eV": 0.411, "change_eV": 0.112}], "free_electrons": {"with_the_dopant": {"fermi_level_above_the_conduction_edge_eV": 0.765, "fermi_level_above_the_valence_edge_eV": 1.962, "absorption_edge's_rise_eV": 0.695, "optical_mass_in_electron_masses": 0.207, "unscreened_plasma_energy_eV": 2.14}, "undoped_in_a_uniform_background": {"gap_change_eV": -0.016, "fermi_level_above_the_conduction_edge_eV": 0.732, "absorption_edge's_rise_eV": 0.754, "optical_mass_in_electron_masses": 0.193, "unscreened_plasma_energy_eV": 2.21}, "undoped_with_rigid_bands": {"fermi_level_above_the_conduction_edge_eV": 0.74, "absorption_edge's_rise_eV": 0.777, "optical_mass_in_electron_masses": 0.195, "unscreened_plasma_energy_eV": 2.2, "states_at_the_fermi_level_per_eV_cm3": 4.4e+21}}, "band_at_the_fermi_surface": {"slope_over_the_undoped_band's": 0.94, "at_each_pair_of_k_points": [0.9, 0.94, 0.95, 0.95], "with_only_the_seven_nearest_put_down_to_the_array": 0.9, "with_the_array's_own_slowing": 0.84, "weight_kept_percent": 72, "on_the_dopant_percent": 5.7, "mostly_in_its_shell": "s", "on_the_replaced_atom_when_undoped_percent": 1.3}, "scattering_potential_for_electrons_eV_ang3": 110.0}, "r²SCAN, a meta-GGA": {"k_mesh": "6×6×6, shifted off Γ", "spin": "It was run without spin.", "outcome": "Each dopant gives 1 free electron to the host's conduction band, or 6.9×10²⁰ cm⁻³.", "gap_change_eV": -0.078, "conduction_edge": {"shift_eV": -0.158, "weight_kept_percent": 86, "on_the_dopant_percent": 3.2, "split_between": [{"shift_eV": -0.158, "weight_percent": 86}, {"shift_eV": 0.25, "weight_percent": 12}]}, "valence_edge": {"shift_eV": -0.08, "weight_kept_percent": 98, "on_the_dopant_percent": 1.3}, "next_valleys": [{"band": "conduction", "at": "L", "from_the_edge_when_undoped_eV": 0.409, "change_eV": 0.096}], "free_electrons": {"with_the_dopant": {"fermi_level_above_the_conduction_edge_eV": 0.769, "fermi_level_above_the_valence_edge_eV": 1.617, "absorption_edge's_rise_eV": 0.727, "optical_mass_in_electron_masses": 0.21, "unscreened_plasma_energy_eV": 2.12}, "undoped_in_a_uniform_background": {"gap_change_eV": -0.004, "fermi_level_above_the_conduction_edge_eV": 0.744, "absorption_edge's_rise_eV": 0.776, "optical_mass_in_electron_masses": 0.197, "unscreened_plasma_energy_eV": 2.19}, "undoped_with_rigid_bands": {"fermi_level_above_the_conduction_edge_eV": 0.747, "absorption_edge's_rise_eV": 0.783, "optical_mass_in_electron_masses": 0.197, "unscreened_plasma_energy_eV": 2.19, "states_at_the_fermi_level_per_eV_cm3": 3.3e+21}, "rigid_bands'_change_with_spin_orbit_coupling": {"fermi_level's_depth_eV": -0.001, "optical_mass_percent": 0}}, "band_at_the_fermi_surface": {"slope_over_the_undoped_band's": 0.94, "at_each_pair_of_k_points": [0.91, 0.93, 0.94, 0.94], "with_only_the_seven_nearest_put_down_to_the_array": 0.9, "with_the_array's_own_slowing": 0.85, "weight_kept_percent": 76, "on_the_dopant_percent": 5.2, "mostly_in_its_shell": "s", "on_the_replaced_atom_when_undoped_percent": 1.2}, "scattering_potential_for_electrons_eV_ang3": 100.0}, "TASK, a meta-GGA made for band gaps": {"k_mesh": "6×6×6, shifted off Γ", "spin": "It was run without spin.", "outcome": "Each dopant gives 1 free electron to the host's conduction band, or 6.9×10²⁰ cm⁻³.", "gap_change_eV": -0.097, "conduction_edge": {"shift_eV": -0.179, "weight_kept_percent": 82, "on_the_dopant_percent": 3.5, "split_between": [{"shift_eV": -0.179, "weight_percent": 82}, {"shift_eV": 0.181, "weight_percent": 16}]}, "valence_edge": {"shift_eV": -0.083, "weight_kept_percent": 98, "on_the_dopant_percent": 1.3}, "next_valleys": [{"band": "conduction", "at": "L", "from_the_edge_when_undoped_eV": 0.337, "change_eV": 0.107}], "free_electrons": {"with_the_dopant": {"fermi_level_above_the_conduction_edge_eV": 0.683, "fermi_level_above_the_valence_edge_eV": 2.136, "absorption_edge's_rise_eV": 0.628, "optical_mass_in_electron_masses": 0.223, "unscreened_plasma_energy_eV": 2.06}, "undoped_in_a_uniform_background": {"gap_change_eV": -0.015, "fermi_level_above_the_conduction_edge_eV": 0.654, "absorption_edge's_rise_eV": 0.681, "optical_mass_in_electron_masses": 0.207, "unscreened_plasma_energy_eV": 2.14}, "undoped_with_rigid_bands": {"fermi_level_above_the_conduction_edge_eV": 0.656, "absorption_edge's_rise_eV": 0.699, "optical_mass_in_electron_masses": 0.208, "unscreened_plasma_energy_eV": 2.13, "states_at_the_fermi_level_per_eV_cm3": 3.4e+21}}, "band_at_the_fermi_surface": {"slope_over_the_undoped_band's": 0.93, "at_each_pair_of_k_points": [0.92, 0.93, 0.94, 0.94], "with_only_the_seven_nearest_put_down_to_the_array": 0.89, "with_the_array's_own_slowing": 0.84, "weight_kept_percent": 74, "on_the_dopant_percent": 5.3, "mostly_in_its_shell": "s", "on_the_replaced_atom_when_undoped_percent": 1.2}, "scattering_potential_for_electrons_eV_ang3": 100.0}, "LAK, a meta-GGA made for gaps and bonding": {"k_mesh": "6×6×6, shifted off Γ", "spin": "It was run without spin.", "outcome": "Each dopant gives 1 free electron to the host's conduction band, or 6.9×10²⁰ cm⁻³.", "gap_change_eV": -0.121, "conduction_edge": {"shift_eV": -0.2, "weight_kept_percent": 73, "on_the_dopant_percent": 4.3, "split_between": [{"shift_eV": -0.2, "weight_percent": 73}, {"shift_eV": 0.131, "weight_percent": 25}]}, "valence_edge": {"shift_eV": -0.078, "weight_kept_percent": 98, "on_the_dopant_percent": 1.2}, "next_valleys": [{"band": "conduction", "at": "L", "from_the_edge_when_undoped_eV": 0.269, "change_eV": 0.144}], "free_electrons": {"with_the_dopant": {"fermi_level_above_the_conduction_edge_eV": 0.641, "fermi_level_above_the_valence_edge_eV": 1.933, "absorption_edge's_rise_eV": 0.552, "optical_mass_in_electron_masses": 0.227, "unscreened_plasma_energy_eV": 2.04}, "undoped_in_a_uniform_background": {"gap_change_eV": -0.007, "fermi_level_above_the_conduction_edge_eV": 0.592, "absorption_edge's_rise_eV": 0.618, "optical_mass_in_electron_masses": 0.21, "unscreened_plasma_energy_eV": 2.12}, "undoped_with_rigid_bands": {"fermi_level_above_the_conduction_edge_eV": 0.593, "absorption_edge's_rise_eV": 0.626, "optical_mass_in_electron_masses": 0.21, "unscreened_plasma_energy_eV": 2.12, "states_at_the_fermi_level_per_eV_cm3": 4.2e+21}}, "band_at_the_fermi_surface": {"slope_over_the_undoped_band's": 0.93, "at_each_pair_of_k_points": [0.89, 0.92, 0.93, 0.93], "with_only_the_seven_nearest_put_down_to_the_array": 0.88, "with_the_array's_own_slowing": 0.82, "weight_kept_percent": 70, "on_the_dopant_percent": 5.8, "mostly_in_its_shell": "s", "on_the_replaced_atom_when_undoped_percent": 1.2}, "scattering_potential_for_electrons_eV_ang3": 110.0}, "agreement": "The methods agree on the number of free carriers. At the undoped lattice the gap narrows in HSE06, r²SCAN, TASK and LAK. Against the rigid bands', the optical mass changes by no more than 8% in HSE06, r²SCAN, TASK and LAK."}, "run_times": ["PBEsol relaxation of a doped cell in VASP, 6 runs (64 atoms): 220 to 446 s each on 8 vCPUs (AMD EPYC, Intel Xeon).", "r²SCAN relaxation of a doped cell in VASP, 3 runs (64 atoms): 1,151 to 4,620 s each on 32 vCPUs (AMD EPYC).", "r²SCAN bands of the doped cell in VASP (64 atoms): 812 s on 32 vCPUs (Intel Xeon).", "r²SCAN stress of the doped cell in VASP (64 atoms): 886 s on 32 vCPUs (AMD EPYC).", "r²SCAN stress of the undoped cell in VASP (64 atoms): 769 s on 32 vCPUs (AMD EPYC).", "r²SCAN bands of the undoped cell in VASP (64 atoms): 1,124 s on 32 vCPUs (AMD EPYC).", "r²SCAN bands of the undoped cell with carriers in a uniform background in VASP (64 atoms): 904 s on 32 vCPUs (AMD EPYC).", "TASK bands of the doped cell in VASP (64 atoms): 2,710 s on 32 vCPUs (AMD EPYC).", "TASK bands of the undoped cell in VASP (64 atoms): 997 s on 32 vCPUs (AMD EPYC).", "TASK bands of the undoped cell with carriers in a uniform background in VASP (64 atoms): 976 s on 32 vCPUs (AMD EPYC).", "LAK bands of the doped cell in VASP (64 atoms): 858 s on 32 vCPUs (AMD EPYC).", "LAK bands of the undoped cell in VASP (64 atoms): 998 s on 32 vCPUs (AMD EPYC).", "LAK bands of the undoped cell with carriers in a uniform background in VASP (64 atoms): 907 s on 32 vCPUs (AMD EPYC).", "HSE06 bands of the doped cell in VASP (64 atoms): 5,400 s on 32 vCPUs (AMD EPYC).", "HSE06 bands of the undoped cell in VASP (64 atoms): 5,250 s on 32 vCPUs (Intel Xeon).", "HSE06 bands of the undoped cell with carriers in a uniform background in VASP (64 atoms): 5,019 s on 32 vCPUs (AMD EPYC)."]}